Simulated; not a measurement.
{"material": "AlN with Ca on 16.7% of the cation sites and Hf on 16.7% of the cation sites, as a (0001) film at 0% biaxial strain", "series": ["AlN with 8 X on cation sites and 8 Hf on cation sites, in a cell of 48 formula units, as a film at 0% strain: the element X changes", "AlN with 8 Ca on cation sites and 8 X on cation sites, in a cell of 48 formula units, as a film at 0% strain: the element X changes", "AlN with n Ca on cation sites and n Hf on cation sites, in a cell of 48 formula units, as a film at 0% strain: the number n changes", "AlN with 8 Ca on cation sites and 8 Hf on cation sites, in a cell of 48 formula units, as a film: the strain changes"], "method": "Plane-wave PAW DFT in our DFT code, with static nuclei, in a neutral periodic cell of 48 formula units, Al32Ca8Hf8N48. Structures were searched with the learned potential PET-MAD, which also proposed the steps, and relaxed on r²SCAN+rVV10's forces at the k-point (¼, ¼, ¼). Values in r²SCAN, PBEsol and LDA are each relaxed again in that functional, on its own lattice, and HSE06's are single points on the r²SCAN+rVV10 structures. Energies, gaps and charges are taken on four k-points that include Γ, after a search for lower electronic states, which also tries spin in the main method, and in the others if the gap is narrow. A gap is between the last filled and the first empty level there, a defect's included. The smooth cutoff is centred at 570 eV, or 510 eV in HSE06. The film is a bulk cell with no surfaces, whose plane is held at this strain from the same composition's stress-free wurtzite phase (positive is tensile). Its height is free. The cations are in one fixed quasi-random arrangement. Coordinations are Hoppe's effective ones, with their weighted bond lengths. The layered structure is the wurtzite's own cell, relaxed with each column's mean buckling held at zero, so it needn't be a minimum. Two cells' levels are lined up by the mean electrostatic potential at their N atoms. There is no vibrational, surface or interface energy.", "known_errors": ["The checks against measurements give mean differences, for r²SCAN+rVV10 unless another method is named. Our marks were set beforehand. A value's is in brackets, and changes between compositions or stresses have to be within 50% of their size, with 80% going the right way.", "The lattice constant a, against AlScN and GaScN films: 0.8% off on 13 values (mark 1%); the changes are 31% off; 9 of 9 go the right way. This met our marks.", "The ratio c/a, against AlScN, AlBN, GaScN and ZnMgO films: 0.9% off on 20 values (mark 1.5%); the changes are 33% off; 12 of 12 go the right way. This met our marks.", "The HSE06 gap, against AlScN, AlBN, AlYN and ZnMgO films: 12% off on 13 values (mark 10%); the changes are 39% off; 7 of 8 go the right way. This missed our marks.", "The dopant's share past which rock salt is lower than wurtzite, against where it first appears in films: 33% off on 4 values (mark 25%). This missed our marks. It's 49% against 35 to 40% in AlScN, 37% against 58% in ZnMgO, and 19% against 30% in AlCrN.", "Other dopants weren't checked, nor the effects of vacancies or strain.", "VASP's r²SCAN+rVV10 differs by 1% on 7 energies (of 339 meV per formula unit on average).", "In undoped crystals, on 33 energies (of 350 meV per formula unit on average), the differences from the RPA are 3% for r²SCAN+rVV10, 5% for r²SCAN, 9% for PBEsol, 6% for LDA and 4% for HSE06.", "A doped cell's stress-free phases are searched twice, the second time harder. So a lower form may remain.", "Another quasi-random arrangement of the dopants changed 36 energies between phases by 5% on average, and 27 meV per formula unit at most."], "energy_over_the_wurtzite_phase_meV_per_formula_unit": {"layered hexagonal (held flat)": {"r²SCAN+rVV10": 312.6, "r²SCAN": 321.1, "PBEsol": 272.9, "LDA": 270.9, "HSE06": 316.7, "methods_agree_on_the_sign": "yes"}}, "lowest_of_these": {"r²SCAN+rVV10": "wurtzite", "r²SCAN": "wurtzite", "PBEsol": "wurtzite", "LDA": "wurtzite", "HSE06": "wurtzite"}, "changes": {"from": "AlN with Ca on 16.7% of the cation sites and Hf on 16.7% of the cation sites, stress-free", "the layered hexagonal (held flat) phase's energy over the wurtzite phase's, in meV per formula unit": {"r²SCAN+rVV10": 154.7, "r²SCAN": 151.7, "PBEsol": 154.5, "LDA": 159.9, "HSE06": 158.7, "methods_agree_on_the_sign": "yes"}, "the wurtzite phase's gap, in eV": {"r²SCAN+rVV10": 0.0, "r²SCAN": 0.0, "PBEsol": 0.0, "LDA": -0.01, "HSE06": 0.0, "methods_agree_on_the_sign": "too close to tell"}, "the wurtzite phase's last filled and first empty levels, in eV": {"HSE06": [0.0, 0.0]}}, "phases": {"wurtzite": {"search": "PET-MAD relaxed 17 starts, of which 17 kept this phase, and r²SCAN+rVV10 refined 1.", "r²SCAN+rVV10": {"a_A": 3.298, "c_A": 5.14, "c_over_a": 1.559, "mean_u": 0.3898, "least_and_most_buckling_of_a_column_A": [0.2, 0.75], "volume_per_cation_site_A3": 24.21, "by_element": {"Al": {"coordination": 3.9, "bond_A": 1.91, "bader_charge_e": 2.49}, "Ca": {"coordination": 4.0, "bond_A": 2.279, "bader_charge_e": 1.43}, "Hf": {"coordination": 4.0, "bond_A": 2.047, "bader_charge_e": 2.3}, "N": {"coordination": 3.5, "bond_A": 1.945, "bader_charge_e": -2.28}}, "mean_stress_in_the_plane_GPa": 0.0}, "r²SCAN": {"a_A": 3.302, "c_A": 5.154}, "PBEsol": {"a_A": 3.303, "c_A": 5.135}, "LDA": {"a_A": 3.277, "c_A": 5.083}, "gap_eV": {"r²SCAN+rVV10": 2.15, "r²SCAN": 2.18, "PBEsol": 1.79, "LDA": 1.73, "HSE06": 2.94}}, "layered hexagonal (held flat)": {"r²SCAN+rVV10": {"a_A": 3.298, "c_A": 4.645, "c_over_a": 1.408, "mean_u": 0.5, "least_and_most_buckling_of_a_column_A": [0.0, 0.0], "volume_per_cation_site_A3": 21.88, "by_element": {"Al": {"coordination": 3.4, "bond_A": 1.855, "bader_charge_e": 2.5}, "Ca": {"coordination": 4.5, "bond_A": 2.208, "bader_charge_e": 1.38}, "Hf": {"coordination": 4.2, "bond_A": 2.044, "bader_charge_e": 2.31}, "N": {"coordination": 3.2, "bond_A": 1.902, "bader_charge_e": -2.28}}, "mean_stress_in_the_plane_GPa": -23.0}, "r²SCAN": {"a_A": 3.302, "c_A": 4.674}, "PBEsol": {"a_A": 3.303, "c_A": 4.612}, "LDA": {"a_A": 3.277, "c_A": 4.555}, "gap_eV": {"r²SCAN+rVV10": 1.24, "r²SCAN": 1.28, "PBEsol": 0.85, "LDA": 0.77, "HSE06": 1.92}, "last_filled_and_first_empty_levels'_shifts_from_the_wurtzite_phase_eV": {"HSE06": [0.43, -0.58]}}}, "r²SCAN+rVV10_structure_of_the_wurtzite_phase": {"cell_A": [[9.894, 0.0, 0.0], [0.0, 11.425, 0.0], [0.0, 0.0, 10.281]], "fractional_positions": {"Al": "0.9982 0.0114 0.9971; 0.1670 0.2417 0.0023; 0.0011 0.1560 0.2485; 0.9937 0.0082 0.5035; 0.1526 0.2582 0.5033; 0.9956 0.1719 0.7489; 0.1592 0.4147 0.7437; 0.9862 0.6730 0.2635; 0.1585 0.9299 0.2581; 0.9897 0.4978 0.5165; 0.9885 0.6697 0.7428; 0.1569 0.9188 0.7500; 0.3285 0.1643 0.2612; 0.5080 0.4068 0.2606; 0.5104 0.2498 0.4972; 0.3359 0.4963 0.0177; 0.5059 0.7380 0.9987; 0.5134 0.9235 0.2643; 0.5200 0.7524 0.5034; 0.5128 0.9016 0.7444; 0.8347 0.2448 0.9908; 0.6719 0.1573 0.2604; 0.6755 0.9978 0.5040; 0.8340 0.2444 0.5052; 0.6723 0.1655 0.7393; 0.8310 0.4117 0.7455; 0.6585 0.4932 0.9981; 0.8356 0.9236 0.2630; 0.6781 0.4996 0.5075; 0.8282 0.7562 0.5113; 0.6740 0.6637 0.7472; 0.8417 0.9282 0.7448", "Ca": "0.1618 0.4047 0.2394; 0.3437 0.9911 0.9925; 0.3416 0.0019 0.4912; 0.3284 0.1588 0.7312; 0.5067 0.4158 0.7460; 0.3381 0.6862 0.7594; 0.6677 0.0035 0.9901; 0.8166 0.7654 0.9816", "Hf": "0.9940 0.4977 0.9823; 0.1499 0.7566 0.0098; 0.1551 0.7546 0.4962; 0.5022 0.2529 0.0079; 0.3395 0.6737 0.2367; 0.3298 0.4932 0.4938; 0.8331 0.4075 0.2497; 0.6745 0.6664 0.2494", "N": "0.9957 0.9987 0.1903; 0.1638 0.2164 0.1841; 0.9950 0.1689 0.4367; 0.1432 0.4222 0.4565; 0.0049 0.0121 0.6861; 0.1356 0.2637 0.6850; 0.0018 0.1753 0.9386; 0.1759 0.4129 0.9577; 0.9767 0.5220 0.1821; 0.1484 0.7569 0.2150; 0.9808 0.6581 0.4495; 0.1357 0.9193 0.4367; 0.9942 0.5011 0.7079; 0.1331 0.7611 0.6887; 0.0043 0.6628 0.9249; 0.1433 0.9167 0.9378; 0.3382 0.9953 0.2340; 0.5061 0.2436 0.2127; 0.3270 0.2065 0.4420; 0.5220 0.4162 0.4463; 0.3346 0.9560 0.7117; 0.5239 0.2356 0.6717; 0.3312 0.1844 0.9503; 0.4927 0.4241 0.9702; 0.3587 0.4990 0.2105; 0.5128 0.7633 0.1892; 0.3453 0.6760 0.4436; 0.5351 0.9023 0.4411; 0.3075 0.4972 0.6836; 0.5342 0.7479 0.6773; 0.3289 0.6629 0.0004; 0.5148 0.8764 0.9225; 0.6730 0.0007 0.2147; 0.8355 0.2367 0.1834; 0.6756 0.1645 0.4426; 0.8354 0.4120 0.4493; 0.6737 0.0004 0.6912; 0.8350 0.2505 0.6895; 0.6729 0.1906 0.9232; 0.8182 0.4092 0.9399; 0.6623 0.4889 0.1900; 0.8392 0.7622 0.2121; 0.6757 0.6611 0.4457; 0.8387 0.9181 0.4520; 0.6986 0.5111 0.6836; 0.8326 0.7559 0.6989; 0.6429 0.6416 0.9347; 0.8585 0.9418 0.9195"}}, "run_times": ["one phase's search with PET-MAD, and its r²SCAN+rVV10 relaxations in our DFT code, 2 runs (96 atoms): 187 to 205 s each on 8 vCPUs (AMD EPYC).", "one phase's r²SCAN+rVV10 relaxations in our DFT code as a clamped film, with starts and steps from PET-MAD (96 atoms): 263 s on 8 vCPUs (Intel Xeon).", "one route's r²SCAN+rVV10 relaxations and elastic bands in our DFT code, with starts and steps from PET-MAD (96 atoms): 1,138 s on 8 vCPUs (AMD EPYC 9755).", "r²SCAN+rVV10 single points in our DFT code, with a search for lower electronic states and Bader charges (96 atoms): 556 s on 8 vCPUs (AMD EPYC 9755).", "the phases, bands and saddle relaxed again in r²SCAN, in our DFT code, with steps from PET-MAD (96 atoms): 812 s on 8 vCPUs (AMD EPYC 9755).", "r²SCAN single points in our DFT code, with a search for lower electronic states (96 atoms): 293 s on 8 vCPUs (AMD EPYC 9755).", "the phases, bands and saddle relaxed again in PBEsol, in our DFT code, with steps from PET-MAD (96 atoms): 544 s on 8 vCPUs (AMD EPYC 9755).", "PBEsol single points in our DFT code, with a search for lower electronic states (96 atoms): 70 s on 8 vCPUs (AMD EPYC 9755).", "the phases, bands and saddle relaxed again in LDA, in our DFT code, with steps from PET-MAD (96 atoms): 701 s on 8 vCPUs (AMD EPYC 9755).", "LDA single points in our DFT code, with a search for lower electronic states (96 atoms): 82 s on 8 vCPUs (AMD EPYC 9755).", "HSE06 single points in our DFT code, with a search for lower electronic states (96 atoms): 61 s on one H100."]}